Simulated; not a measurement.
{"formula": "C6H8ClNO", "space_group": "P2_1/c", "property": "electric field gradients and quadrupole couplings", "method": {"name": "r²SCAN+rVV10", "program": "dft", "known_error": "In our tests on 74 crystals, 83 quadrupole couplings of various elements lay typically 10% from the measured ones, and within 25% four times in five, though small ones can be far off."}, "notes": ["The gradients are for atoms at rest. Vzz is the tensor's principal value of largest size. A coupling is the size of eQVzz/h, for the isotope's tabulated quadrupole moment Q (Stone, IAEA, INDC(NDS)-0833, 2021). A site's number counts its element's sites in the structure's order.", "Our tests had no ²H, and no ¹⁴N in a molecule. Where water or a CH₃, NH₃ or NH₄ group turns, a measured coupling is an average, and can be far smaller.", "The remaining notes are on the crystal's structure and ground state.", "In a crystal of molecules, the gap in r²SCAN+rVV10 was typically 35 to 45% narrower than by G₀W₀ in our tests."], "caution": "Some of these results are doubtful; see the notes after them.", "structure": {"cell": {"a": 6.8, "b": 8.109, "c": 12.509, "beta": 110.66}, "sites": [["C", "4e", 0.1396, 0.1711, 0.4942], ["C", "4e", 0.1487, 0.4005, 0.3563], ["C", "4e", 0.18, 0.1555, 0.9659], ["C", "4e", 0.197, 0.5626, 0.3407], ["C", "4e", 0.2758, 0.6687, 0.434], ["C", "4e", 0.3052, 0.6078, 0.5412], ["H", "4e", -0.0228, 0.138, 0.4429], ["H", "4e", 0.0931, 0.1833, 0.7845], ["H", "4e", 0.1778, 0.6057, 0.2557], ["H", "4e", 0.2414, 0.0895, 0.4664], ["H", "4e", 0.2846, 0.0913, 0.1363], ["H", "4e", 0.3091, 0.0967, 0.6459], ["H", "4e", 0.3166, 0.7047, 0.9233], ["H", "4e", 0.3704, 0.679, 0.6192], ["O", "4e", 0.172, 0.3473, 0.1107], ["N", "4e", 0.2555, 0.05, 0.0533], ["Cl", "4e", 0.4254, 0.0406, 0.3155]], "relaxed_in": "r²SCAN+rVV10", "starting_structure": "a measured one from the Crystallography Open Database"}, "values": {"sites": {"C1": {"Vzz_1e21_V_per_m2": 3.11, "asymmetry": 0.57}, "C2": {"Vzz_1e21_V_per_m2": 2.98, "asymmetry": 0.27}, "C3": {"Vzz_1e21_V_per_m2": -3.4, "asymmetry": 0.87}, "C4": {"Vzz_1e21_V_per_m2": 4.33, "asymmetry": 0.01}, "C5": {"Vzz_1e21_V_per_m2": 3.23, "asymmetry": 0.22}, "C6": {"Vzz_1e21_V_per_m2": -3.6, "asymmetry": 0.71}, "H1": {"Vzz_1e21_V_per_m2": 2.63, "asymmetry": 0.1, "isotope": "2H", "quadrupole_coupling_size_MHz": 0.182, "highest_NQR_line_MHz": 0.141}, "H2": {"Vzz_1e21_V_per_m2": 2.83, "asymmetry": 0.06, "isotope": "2H", "quadrupole_coupling_size_MHz": 0.195, "highest_NQR_line_MHz": 0.15}, "H3": {"Vzz_1e21_V_per_m2": 2.86, "asymmetry": 0.03, "isotope": "2H", "quadrupole_coupling_size_MHz": 0.198, "highest_NQR_line_MHz": 0.15}, "H4": {"Vzz_1e21_V_per_m2": 2.49, "asymmetry": 0.07, "isotope": "2H", "quadrupole_coupling_size_MHz": 0.172, "highest_NQR_line_MHz": 0.132}, "H5": {"Vzz_1e21_V_per_m2": 2.53, "asymmetry": 0.1, "isotope": "2H", "quadrupole_coupling_size_MHz": 0.175, "highest_NQR_line_MHz": 0.135}, "H6": {"Vzz_1e21_V_per_m2": 3.12, "asymmetry": 0.18, "isotope": "2H", "quadrupole_coupling_size_MHz": 0.216, "highest_NQR_line_MHz": 0.171}, "H7": {"Vzz_1e21_V_per_m2": 2.71, "asymmetry": 0.04, "isotope": "2H", "quadrupole_coupling_size_MHz": 0.187, "highest_NQR_line_MHz": 0.142}, "H8": {"Vzz_1e21_V_per_m2": 2.66, "asymmetry": 0.05, "isotope": "2H", "quadrupole_coupling_size_MHz": 0.183, "highest_NQR_line_MHz": 0.14}, "O": {"Vzz_1e21_V_per_m2": 16.4, "asymmetry": 0.94, "isotope": "17O", "quadrupole_coupling_size_MHz": 10.2, "highest_NQR_line_MHz": 2.71}, "N": {"Vzz_1e21_V_per_m2": 2.13, "asymmetry": 0.17, "isotope": "14N", "quadrupole_coupling_size_MHz": 1.05, "highest_NQR_line_MHz": 0.837}, "Cl": {"Vzz_1e21_V_per_m2": 2.38, "asymmetry": 0.64, "Vzz_axis": "at 19° to the line to its nearest atom, an H", "isotope": "35Cl", "quadrupole_coupling_size_MHz": 4.71, "highest_NQR_line_MHz": 2.51}}}, "ground_state": {"method": "r²SCAN+rVV10", "program": "dft", "energy_above_hull_meV_per_atom": 200, "magnetic_order": "none"}, "notes_on_the_results": {"notes": ["By Löwdin's projections, Cl's p orbital along the axis of Vzz holds 1.86 electrons, and the two across it 1.92 each on average. These counts move charge from anions to cations, so they compare only between sites with like neighbours, and to about 0.03 electron. In our tests an imbalance of under 0.2 electron followed the gradient poorly.", "Where the asymmetry is near 1, Vzz's sign and axis say little.", "The remaining notes are on the crystal's structure and ground state.", "Another structure of this formula, a measured one (COD 7207517) in space group P2_1/c too, made of separate Cl and C₆H₈ON groups whose atoms are bonded differently, lies 37 meV per atom below the crystal."]}, "run_times": {"this_property": ["r²SCAN+rVV10 single point with electric field gradients (68 atoms, 72 k-points): 25 s on 16 vCPUs (AMD EPYC).", "r²SCAN+rVV10 single point (68 atoms, 72 k-points): 28 s on 16 vCPUs (AMD EPYC).", "Together these used 14 vCPU-minutes."]}}